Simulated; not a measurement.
{"formula": "La8CoRh3", "space_group": "R-3m", "property": "magnetic moments under pressure", "method": {"name": "r²SCAN, from cells of slightly less and more volume with the shape and atoms relaxed, at 0 K", "program": "dft", "known_error": "In our tests of r²SCAN on three strongly magnetic metals, the net moment's fall with pressure was within 12% of the measured one in two of them, but three times too small in YFe₂, and in 29 crystals whose d ln m/d ln V was 1 or more, another meta-GGA found no magnetic order in half, and typically differed by a factor of two in the rest."}, "notes": ["The remaining notes are on the crystal's structure and ground state.", "r²SCAN puts the magnetic metals Cr, Fe and Co too low in energy beside many of their compounds, so one that has been made can seem unstable, most of all where that element is among its competing phases."], "caution": "Some of these results are doubtful; see the notes after them.", "values": {"log_moment_slope_with_log_volume": null, "hydrostatic_bulk_modulus_GPa": null}, "structure": {"cell": {"a": 8.455, "c": 18.366}, "sites": [["La", "6c", 0, 0, 0.2533], ["La", "18h", 0.1618, 0.8382, 0.0801], ["Co", "3a", 0, 0, 0], ["Rh", "9e", 0.5, 0, 0]], "relaxed_in": "r²SCAN", "starting_structure": "a calculated one from the Alexandria database"}, "ground_state": {"method": "r²SCAN", "program": "dft", "energy_above_hull_meV_per_atom": 47, "magnetic_order": "ferromagnetic", "kind_of_order_is_decided_in_this_method": false}, "notes_on_the_results": {"notes": ["Under pressure the energy jumps in a strained cell, as it does where the electrons end in another state, so the numbers that follow may be far off, and don't count as results. With 2% less and more volume (steps of 0.02 in ln V), and the shape and atoms relaxed, in the same magnetic order, the pressure changes by +0.22 and −0.40 GPa, which is a bulk modulus of 15.6 GPa. Each 1% of volume changes a by 0.00% and c by 1.01%. The integral of the spin density's size, which is 0.15 μB per atom, changes by −79.18% when squeezed and by −1.66% when stretched, but some spins turn over, so no slope is given.", "Its elastic constants didn't settle whether the structure is mechanically stable, and these results are for it with its symmetry kept.", "The remaining notes are on the crystal's structure and ground state.", "The magnetic order is undecided, since the lowest states are too close to rank with confidence. DFT often gives a metal weak moments that the real one lacks, so this one's may not be real."]}, "run_times": {"this_property": ["r²SCAN relaxation in a fixed cell, 9 runs (12 atoms, 7×7×7 k-mesh, spin-polarised): from 1.9 min to 5.5 min (both of those: 3 steps) on 16 vCPUs, summing to 29 min."]}}